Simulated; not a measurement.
{"formula": "PtO2", "space_group": "Pnnm", "property": "electric field gradients and quadrupole couplings", "method": {"name": "r²SCAN", "program": "dft", "known_error": "In our tests on 74 crystals, 83 quadrupole couplings of various elements lay typically 10% from the measured ones, and within 25% four times in five, though small ones can be far off."}, "notes": ["The gradients are for atoms at rest. Vzz is the tensor's principal value of largest size. A coupling is the size of eQVzz/h, for the isotope's tabulated quadrupole moment Q (Stone, IAEA, INDC(NDS)-0833, 2021).", "Spin–orbit coupling is left out, which can move the gradients at and beside Pt. In our tests it moved some heavy elements' by next to nothing, and Bi's in Bi₂Se₃ by over half.", "The remaining notes are on the crystal's structure and ground state.", "The measured crystal that matches it was made under high pressure, and may be only metastable at normal pressure."], "caution": "The crystal's structure or ground state is in some doubt; see the notes after the results.", "values": {"sites": {"Pt": {"Vzz_1e21_V_per_m2": null}, "O": {"Vzz_1e21_V_per_m2": -17.6, "asymmetry": 0.12, "Vzz_axis": "at 80° to its shortest bond (to Pt)", "isotope": "17O", "quadrupole_coupling_size_MHz": 10.9, "highest_NQR_line_MHz": 3.27}}}, "structure": {"cell": {"a": 4.53, "b": 4.51, "c": 3.147}, "sites": [["Pt", "2a", 0, 0, 0], ["O", "4g", 0.2621, 0.3578, 0]], "relaxed_in": "r²SCAN", "starting_structure": "a measured one from the Crystallography Open Database"}, "ground_state": {"method": "r²SCAN", "program": "dft", "energy_above_hull_meV_per_atom": 0, "magnetic_order": "none"}, "notes_on_the_results": {"notes": ["In 10²¹ V/m², Vzz comes out as −10.9 (asymmetry 0.22) at Pt. That isn't given as a value, since it's what is left of large parts that cancel, on which our codes have disagreed.", "By Löwdin's projections, O's p orbital along the axis of Vzz holds 1.89 electrons, and the two across it 1.50 each on average. These counts move charge from anions to cations, so they compare only between sites with like neighbours, and to about 0.03 electron. They can explain a change of tens of percent in a gradient, but no smaller one.", "The remaining notes are on the crystal's structure and ground state.", "In our tests on compounds of Rh, Ir, Pd, Pt or Au with oxygen or a halogen, so narrow a gap in r²SCAN was typically 45 to 65% narrower than HSE06's, which may itself be too wide."]}, "run_times": {"this_property": ["r²SCAN single point with electric field gradients (6 atoms, 560 k-points): 7 s on 4 vCPUs (Intel Xeon).", "r²SCAN single point (6 atoms, 560 k-points): 10 s on 4 vCPUs (AMD EPYC).", "Together these used 68 vCPU-seconds."]}}